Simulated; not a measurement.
{"formula": "Y4AlGe4", "space_group": "C2/m", "property": "optical response and colour of a metal", "method": {"name": "r²SCAN", "program": "dft", "known_error": "In our tests on 21 metals, its reflectance near 633 nm missed the measured one by 4 percentage points in the median, but by 19 to 28 in copper, TiN and AuAl₂, and in an earlier test by 38 in VN."}, "notes": ["The spectrum is that of independent particles, without local fields or spin–orbit coupling. The free electrons' damping isn't calculated, but taken as 0.1 eV. The transitions between bands are smeared by 0.1 eV, and their lifetimes, which would smooth peaks and dips, are left out.", "A reflectance is a flat surface's at normal incidence, and the colour is that of its mirror reflection in daylight. They and ε are means over polarisations. The film is free-standing and has that mean ε, and the sunlight is AM1.5G. The sphere is far smaller than the wavelength, and a value for a range is a mean over photon energy. The dip is the lowest clear local minimum from 390 to 750 nm, and its place is only rough.", "The lowest plasmon is taken as the first energy at which ε₁ rises through zero with an ε₂ under 2, or under 5 if that zero is sharp. The strongest peak of energy loss can lie far higher. Over 8 eV ε₁ often grazes zero, so the plasmon can be many eV wide, and another zero could have counted. Its energy hasn't been tested against measurement."], "structure": {"cell": {"a": 10.648, "b": 4.174, "c": 9.499, "beta": 110.71}, "sites": [["Y", "4i", 0.1024, 0, 0.3826], ["Y", "4i", 0.2513, 0, 0.8427], ["Al", "2a", 0, 0, 0], ["Ge", "4i", 0.3787, 0, 0.3903], ["Ge", "4i", 0.4578, 0, 0.1563]], "relaxed_in": "r²SCAN", "starting_structure": "a guess, made by putting other elements into another crystal's structure, and relaxing or resizing it with learned potentials"}, "values": {"unscreened_plasma_energy_of_free_electrons_eV": 2.91, "least_unscreened_plasma_energy_over_polarisations_eV": 2.52, "polarisation_of_plasmon_and_onset": "in the direction in which the crystal conducts best", "lowest_plasmon_eV": 15.2, "interband_onset_eV": null, "reflectance_percent": {"450 nm": 46, "550 nm": 50, "633 nm": 46, "650 nm": 46}, "permittivity_at_633_nm": {"ε1": 9.8, "ε2": 18}, "dip_in_reflectance": {"wavelength_nm": 420, "reflectance_percent": 45}, "interband_ε2": {"0.5 eV": 50, "0.75 eV": 33, "1 eV": 22, "1.25 eV": 15, "1.5 eV": 15, "2 eV": 18, "3 eV": 14, "5 eV": 9.5}, "colour_CIELAB": {"L*": 76, "a*": -3, "b*": 3, "C*": 5}, "sunlight_absorbed_by_an_opaque_piece_percent": 50, "daylight_through_a_10_nm_film_percent": 23, "width_of_hyperbolic_range_eV": 0.0, "absorption_of_a_small_sphere_in_water_um2_per_um3": {"400 to 700 nm": 13, "700 to 1350 nm": 6.4}, "mean_interband_ε2_from_800_to_2500_nm": 25}, "ground_state": {"method": "r²SCAN", "program": "dft", "energy_above_hull_meV_per_atom": 8, "magnetic_order": "none"}, "notes_on_the_results": {"notes": ["The free electrons' plasma energy is 2.91 eV (3.4 at 24° from c, 2.7 at 45° from a and 2.5 along b). The plasmon is given for light polarised in the direction in which the crystal conducts best. That polarisation's ε₁ first rises through zero at 1.35 eV, but with an ε₂ of 17 that is too damped to count as a plasmon. The lowest zero that is sharp, or has little loss, is the plasmon at 15.20 eV.", "Up to 8 eV, the mean ε₂ of the transitions between bands has a local peak of 21 at 2.2 eV. For light polarised in the direction in which the crystal conducts best, the ε₂ of the transitions between bands is already over 1 at 0.3 eV, the lowest energy that is looked at, so no onset is given. A clear window, in which it stays under 1 just above the plasmon, is looked for only where the plasmon lies under 5 eV.", "At 633 nm, depending on the polarisation, the reflectance runs from 44 to 50%, a contrast of 6 points.", "The absorption of a small sphere of it in water has no strong, clear peak between 0.5 and 5 eV, but rises to 56 μm² per μm³ by 5 eV. The sphere's plasmon needs ε₁ near −3.5 and a small ε₂.", "From 2.31 eV to 4.66 eV, ε₁ is negative for one polarisation and positive for another, and that is the widest of several such stretches. But to count as hyperbolic it has to be larger in size than ε₂ in both, and no such range is 0.05 eV wide. Within that stretch it comes nearest at 2.76 eV, where ε is −3.5 + 16i at 9° from c and 7.1 + 14i along b."]}, "run_times": {"this_property": ["r²SCAN single point with independent-particle optics (9 atoms, 288 k-points, 77 empty bands, k·p interpolation between the k-points): 55 min on 4 vCPUs (AMD EPYC)."]}}